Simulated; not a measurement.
{"formula": "Sc2Fe3Si4", "space_group": "P2_1/c", "property": "magnetic ground state among collinear orders", "method": {"name": "r²SCAN", "program": "dft", "known_error": "On metals of V to Ni other than oxides and halides in our tests, it told rightly whether a magnet has a net moment or is an antiferromagnet in 82 of 96, made strong magnets' net moments 14% too large on average, and gave moments to 13 of 22 that have no magnetic order. Its competing phases and elements may have used any of our builds. Put on one zero, their energies agreed within 0.13 meV per atom in nine of ten, but about one magnetic run in fifty ended in another state."}, "notes": ["The moments are spins alone, and a site's is that within a sphere whose radius is about 0.4 of its atom's shortest bond.", "A label such as Fe1 counts that element's sites, in the structure's order.", "r²SCAN puts the magnetic metals Cr, Fe and Co too low in energy beside many of their compounds, so one that has been made can seem unstable, most of all where that element is among its competing phases.", "Plain r²SCAN's moments in the antiferromagnetic metals that we tested were about right where the measured ones are large, but 1 to 2 μB too high where those are about 2 μB or less. Plain r²SCAN also gives moments, small or large, to many metals that have no magnetic order."], "caution": "Some of these results are doubtful; see the notes after them.", "values": {"magnetic_order": "antiferromagnetic", "kind_of_order_is_decided_in_this_method": true, "net_moment_μB_per_formula_unit": 0.0, "site_moments_μB": {"Fe1": [1.63, -1.63, 1.29, -1.29], "Fe2": [1.49, -1.49]}, "list_of_orders": [{"order": "spins opposed in all of the Fe1–Fe2 pairs at 2.81 Å, none at 3.08 Å, all of the Fe2–Fe2 pairs at 3.66 Å and none at 3.91 Å", "energy_meV_per_magnetic_atom": -26}, {"order": "the ground state's order (spins opposed in half of the Fe1–Fe2 pairs at 2.81 Å, none at 3.08 Å, half of the Fe2–Fe2 pairs at 3.66 Å and none at 3.91 Å)", "energy_meV_per_magnetic_atom": -23}, {"order": "spins opposed in half of the Fe1–Fe2 pairs at 2.81 Å, half at 3.08 Å, all of the Fe2–Fe2 pairs at 3.66 Å and all at 3.91 Å", "energy_meV_per_magnetic_atom": -16.6}, {"order": "spins opposed in all of the Fe1–Fe2 pairs at 2.81 Å, all at 3.08 Å, none of the Fe2–Fe2 pairs at 3.66 Å and none at 3.91 Å (0.7 to 1.6 μB on Fe)", "energy_meV_per_magnetic_atom": 0}]}, "structure": {"cell": {"a": 6.26, "b": 6.453, "c": 6.427, "beta": 109.39}, "sites": [["Sc", "4e", 0.3105, 0.1787, 0.4453], ["Fe", "2a", 0, 0, 0], ["Fe", "4e", 0.2628, 0.6223, 0.2385], ["Si", "4e", 0.0297, 0.6499, 0.8719], ["Si", "4e", 0.3884, 0.5646, 0.6258]], "relaxed_in": "r²SCAN", "starting_structure": "a calculated one from the Alexandria database"}, "ground_state": {"method": "r²SCAN", "program": "dft", "energy_above_hull_meV_per_atom": 104}, "notes_on_the_results": {"notes": ["By their coarse meshes of k-points, the list's energies can be several meV off.", "Spins are opposed in half of the Fe1–Fe2 pairs at 2.83 Å and in none at 3.05 Å.", "This is the lowest state found from 25 collinear starts. The list's distances and energies, per Fe, are from rougher runs with fewer k-points, on the structure relaxed from parallel spins. With the two compared states relaxed and with the full k-points, this state lies 10.2 meV per Fe below parallel spins. The order that is lowest in the list ends 7.1 meV per Fe above this one. The list leaves out further states, from −16.5 up.", "In its magnetic order, a distortion strains the crystal by up to 1.7% and shifts atoms by up to 0.08 Å, which is averaged out in the structure that is given."]}}